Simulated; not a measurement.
{"property": "core-level binding energies and their shifts (XPS)", "surface": "hydroxylated hexagonal La₂O₃(0001), with 10.0 OH per nm²", "species": "What this step leaves on the surface.", "step": "Later ligand exchange, on hydroxylated hexagonal La₂O₃(0001), with 10.0 OH per nm²: first Ti(NMe₂)₄ binds at O–H and loses NMe₂ as HNMe₂; and in this step the grafted group loses NMe₂ as HNMe₂ to another O–H", "equation": "O–H* + O–Ti(NMe₂)₃* → (O)₂Ti(NMe₂)₂* + HNMe₂", "notation": "A star marks what is bound to the surface. The atoms before a grafted atom count the surface's hydrogens that its ligands have taken, and it may be bonded to more. NMe₂ is dimethylamido.", "molecules": ["Ti(NMe₂)₄, tetrakis(dimethylamido)titanium (TDMAT)", "HNMe₂, dimethylamine"], "structure_from": "r²SCAN+rVV10 in our DFT code relaxed it, after a search with a learned potential. In that functional the step's energy is +0.06 eV, where a negative one is downhill. That doesn't show that the step occurs, and the product may have lower forms.", "series": ["Core levels after a step on several surfaces: first Ti(NMe₂)₄ binds at X–H and loses NMe₂ as HNMe₂; and in this step the grafted group loses NMe₂ as HNMe₂ to another X–H, changing the surface", "Core levels after a step on hydroxylated hexagonal La₂O₃(0001), with 10.0 OH per nm²: first M(NMe₂)₄ binds at O–H and loses NMe₂ as HNMe₂; and in this step the grafted group loses NMe₂ as HNMe₂ to another O–H, changing the central atom M", "Core levels after a step on hydroxylated hexagonal La₂O₃(0001), with 10.0 OH per nm²: first TiL₄ binds at O–H and loses L as HL; and in this step the grafted group loses L as HL to another O–H, changing the ligand L", "Core levels after a step on hydroxylated hexagonal La₂O₃(0001), with 10.0 OH per nm²: Ti(NMe₂)₄ loses one NMe₂ after another, the first as it arrives from the gas, changing the number of ligands already lost"], "slab": "The slab was cut from the bulk crystal, with 2 layers of five planes, of which the lowest is held. Water was split on it, at places that were sought with the learned potential PET-MAD and ranked in r²SCAN+rVV10. Its top layer is an oxyhydroxide, with one OH in twelve buried. Its back is bare and relaxed. Here its cell has 60 O, 36 La, 22 H, Ti, 4 C and 2 N in all, on 1.20 nm², which makes 0.83 of the added species per nm². The ending has many forms. This is the lowest that a search found in this cell, and an adsorbate may bring about a lower one. The clean face is metastable, as a rearranged form of a slab of 108 atoms lies about 0.2 eV lower in r²SCAN+rVV10.", "definition": "A binding energy is the energy that takes one electron out of that atom's core shell, with the other electrons relaxed and the nuclei held, as in the main line of an X-ray photoelectron spectrum (XPS). It counts from the clean face's vacuum level, with the substrate's own lines held where they are on the clean face, as spectra are aligned in practice. A measured spectrum counts from the sample's Fermi level, and so lies several eV lower, so it's the distances between the lines here, the substrate's included, that compare with one. A shift is this line less the other, so that a positive one is a higher binding energy. Its initial-state part is the change in the depth of the shell's Kohn–Sham level without a hole, and its final-state part is the rest, which is negative where the hole is better screened. Satellites, multiplets and vibrations are left out.", "method": "Plane-wave PAW DFT in VASP 6.6.1, in r²SCAN, HSE06 and PBEsol, all on that one structure, with a cutoff of 450 eV, real-space projectors, Gaussian smearing of 0.05 eV, the Γ point, and the Coulomb kernel cut off across the vacuum. The PAW files are O, La, H, Ti_sv, C and N_GW. Each energy is the difference of two self-consistent total energies, with and without the hole (ΔSCF). The hole is spherical and has no spin, and the rest of the core is frozen. The runs have no spin. The electron leaves the slab. Our own classical correction turns the thin slab, with a hole in every cell, into a thick solid with one hole. It treats the hole as a charge in a layered dielectric (after Komsa and Pasquarello, Phys. Rev. Lett. 110, 095505, 2013), whose permittivity is the slab's own answer to a field in r²SCAN. With a hole the bands' fillings are held, with few or no empty bands, so VASP's warnings of too few bands and of their order are expected. The energy is minimised until a step gains under 3 meV, or for at most 16 steps (twice, if those still gain over 30), in PBEsol from the ground state's orbitals, and then in each other functional from the last one's. That aims at the state which grows out of the ground state, though where the hole pulls an empty level down, electrons can drift into it. Charges are Bader's, from critic2, and count the hole's own. They're only a rough guide to a shift, since a hole makes its atom's basin swell, and the border between two atoms of one element moves easily. So a species' gain of Bader electrons overstates what the hole draws from the slab, most of all where its atom is bonded to the surface. A bond here is a distance within about 0.4 Å of the sum of two covalent radii.", "scale": "The calculation gives only differences, so each functional is made to match one measured line of each element, which no shift depends on: Ti 2p3/2 at 453.8 eV from the Fermi level in titanium (as given by the X-Ray Data Booklet), with HSE06 made to match r²SCAN on TiCl4 gas instead; N 1s at 405.52 eV in NH3 gas (as given by Jana and Herbert, 2023); C 1s at 290.84 eV in CH4 gas (as given by Wang and Chong, 2025); O 1s at 539.9 eV in H2O gas (as given by Ozaki et al., 2016). ", "known_errors": "Our lab check was on OH, water and small molecules on oxides, half of them on TiO₂. r²SCAN missed 14 measured shifts between two lines of one element in one sample by 0.30 eV on average, or 11% of their mean size (HSE06 by 0.31 eV and PBEsol by 0.29 eV), and by 1.1 at most, and had the right sign in 14 of the 14 of 0.2 eV or more. It missed 4 distances between lines of unlike elements by 0.34 eV on average, or 0.16% (HSE06 by 0.26 eV and PBEsol by 0.53 eV), and by 0.5 at most. That met our own marks. It had no case like this one, with such a species on this sort of substrate, so these values' errors may be larger. A transition metal's own line in a compound is less sure: r²SCAN missed 6 measured shifts of Ti, Cr, Fe and Co between gases by 0.45 eV on average, or 18% (HSE06 by 0.30 eV). The scale of Ti is set in a metallic crystal, and carries over to other materials less well. On such scales r²SCAN's binding energies of gases were off from measurements by -0.1 to +0.1 eV for Sn, -1.2 to -0.3 eV for Ti, -1.1 to -0.3 eV for Cr, +0.3 to +0.4 eV for Fe and +0.2 to +0.9 eV for Co (at most 0.3%), and no other element was tested. A distance between such a line and another element's has that error too, and shifts between like compounds should be surer. On the molecules by which we chose the PAW files, r²SCAN's shifts differed on average from those of all-electron PySCF, whose whole core relaxes, by 0.09 eV for Ti (3%; 3 molecules; 0.10 eV in the final-state part alone), 0.04 eV for N (1%; 8 molecules; 0.02 eV in the final-state part alone), 0.05 eV for C (1%; 10 molecules; 0.03 eV in the final-state part alone) and 0.03 eV for O (2%; 8 molecules; 0.05 eV in the final-state part alone). In tests on a few insulators and semiconductors, a line moved by 0.03 eV on average and 0.16 at most with the holes twice as far apart, at the same coverage (21 holes, in PBEsol); by 0.03 eV on average and 0.10 at most with a thicker slab (9 holes, in PBEsol); by 0.01 eV on average and 0.08 at most with a finer k-mesh (15 holes, in PBEsol); by 0.03 eV on average and 0.13 at most with a cutoff of 600 eV and exact projectors (9 holes, in r²SCAN). Between our thin slabs of one compound, the distance of the substrate's own lines from each other varies by up to about 0.4 eV (0.7 in SrTiO₃). No shift of a surface species from a free molecule was checked against measurements, and such a one also has the error of the face's vacuum level. The lines are for this coverage, and include the field of the species in the other cells. In three PBEsol tests outside metals, a quarter of the coverage moved a line by 0.14 to 0.37 eV, or 14 to 27% of the species' change to the vacuum level. A line also depends on its structure: bonds 0.02 Å shorter moved one molecule's Hf 4f by 0.22 eV.", "doubts_on_the_structure": ["Each line's atom is described by its bonds in the structure that was used."], "not_calculated": "La's line, which charge transfer splits in two.", "substrate": {"about": "Its own lines are of a hole on one atom near the clean slab's middle, which is only 6 Å under its outermost atoms, moved by their initial-state shifts to the mean of that element's atoms there.", "doubt": "The energy of the hole in O was slow to settle, so such a line, and the shifts from it, are less sure.", "binding_energy_eV": {"O 1s": {"r²SCAN": 532.08, "HSE06": 532.0, "PBEsol": 532.34}}, "standard_deviation_of_those_atoms'_levels_in_r²SCAN_eV": {"O": 0.11}, "electronic_permittivity_in_the_slab's_middle_in_r²SCAN": 4.2, "change_of_the_vacuum_level_from_the_clean_face's_in_r²SCAN_eV": 0.24}, "lines": [{"line": "Ti 2p3/2", "atom": "Ti1", "which_is": "Ti in C4H12N2Ti, bonded to 2 N, and to 2 O of the surface", "atoms_like_it_with_itself": 1, "bond_lengths_ang": {"N": [1.97, 1.97], "surface O": [1.77, 1.77]}, "height_over_the_clean_face's_outermost_heavy_atom_ang": 1.1, "doubt": "Its energy was slow to settle, as La₂O₃'s is without a hole too, and so is a little less sure.", "binding_energy_eV": {"r²SCAN": 459.6, "HSE06": 459.64, "PBEsol": 459.3}, "shifts": [{"from": "free Ti(NMe2)4's Ti bonded to 4 N", "eV": {"r²SCAN": -0.97, "HSE06": -0.93, "PBEsol": -1.0}, "initial-state_part_in_r²SCAN_eV": -0.51, "final-state_part_in_r²SCAN_eV": -0.46}], "in_r²SCAN": {"bader_charge_without_and_with_the_hole_e": [2.08, 1.86], "species'_gain_of_bader_electrons_with_the_hole": 0.63, "correction_for_the_hole's_images_already_included_eV": 3.28}}, {"line": "N 1s", "atom": "N2", "which_is": "N in C4H12N2Ti, bonded to 2 C and Ti", "atoms_like_it_with_itself": 2, "bond_lengths_ang": {"C": [1.44, 1.44], "Ti": [1.97]}, "hydrogen_bonds": ["accepted from O, 1.96 Å from the H"], "height_over_the_clean_face's_outermost_heavy_atom_ang": 2.3, "doubt": "Its energy was slow to settle, as La₂O₃'s is without a hole too, and so is a little less sure.", "binding_energy_eV": {"r²SCAN": 401.57, "HSE06": 401.64, "PBEsol": 401.68}, "shifts": [{"from": "free Ti(NMe2)4's N bonded to 2 C and Ti", "eV": {"r²SCAN": -1.27, "HSE06": -1.25, "PBEsol": -1.32}, "initial-state_part_in_r²SCAN_eV": -0.59, "final-state_part_in_r²SCAN_eV": -0.68}], "in_r²SCAN": {"bader_charge_without_and_with_the_hole_e": [-1.3, -1.21], "species'_gain_of_bader_electrons_with_the_hole": 0.23, "range_of_the_like_atoms'_initial-state_shifts_from_this_one_eV": [0.0, 0.07], "correction_for_the_hole's_images_already_included_eV": 3.44}}, {"line": "C 1s", "atom": "C3", "which_is": "C in C4H12N2Ti, bonded to 3 H and N", "atoms_like_it_with_itself": 4, "bond_lengths_ang": {"H": [1.09, 1.1, 1.1], "N": [1.44]}, "height_over_the_clean_face's_outermost_heavy_atom_ang": 2.8, "doubt": "Its energy was slow to settle, as La₂O₃'s is without a hole too, and so is a little less sure.", "binding_energy_eV": {"r²SCAN": 289.76, "HSE06": 289.81, "PBEsol": 289.66}, "shifts": [{"from": "free Ti(NMe2)4's C bonded to 3 H and N (the mean of 8 such atoms, at 290.83 eV in r²SCAN, which lie from 290.77 to 290.88)", "eV": {"r²SCAN": -1.07, "HSE06": -1.04, "PBEsol": -1.14}, "initial-state_part_in_r²SCAN_eV": -0.33, "final-state_part_in_r²SCAN_eV": -0.74}], "in_r²SCAN": {"bader_charge_without_and_with_the_hole_e": [0.39, -0.74], "species'_gain_of_bader_electrons_with_the_hole": 0.15, "range_of_the_like_atoms'_initial-state_shifts_from_this_one_eV": [0.0, 0.11], "correction_for_the_hole's_images_already_included_eV": 3.53}}, {"line": "O 1s", "atom": "O4", "which_is": "surface O bonded to 2 La, and to Ti of the species", "atoms_like_it_with_itself": 2, "bond_lengths_ang": {"La": [2.52, 2.65], "species Ti": [1.77]}, "height_over_the_clean_face's_outermost_heavy_atom_ang": 0.0, "doubt": "Its energy was slow to settle, as La₂O₃'s is without a hole too, and so is a little less sure.", "binding_energy_eV": {"r²SCAN": 533.15, "HSE06": 533.11, "PBEsol": 533.27}, "shifts": [{"from": "the substrate's own line", "eV": {"r²SCAN": 1.06, "HSE06": 1.11, "PBEsol": 0.93}, "initial-state_part_in_r²SCAN_eV": 0.85, "final-state_part_in_r²SCAN_eV": 0.21}], "in_r²SCAN": {"bader_charge_without_and_with_the_hole_e": [-1.22, -0.76], "correction_for_the_hole's_images_already_included_eV": 3.2}}], "agreement_of_the_functionals": {"shifts_whose_sign_they_agree_on": 4, "shifts_whose_sign_they_disagree_on": 0, "their_mean_span": "0.10 eV, or 9% of the shifts' mean size"}, "clean_face's_top_atoms'_binding_energies_in_r²SCAN_eV": ["O bonded to H and 2 La, 0.0 Å deep: 534.17", "O bonded to H and 3 La, 0.3 Å deep: 534.66", "O bonded to 4 La, 2.4 Å deep: 532.16", "O bonded to 6 La, 3.3 Å deep: 531.82", "O bonded to 5 La, 3.2 Å deep: 531.90"], "structure": {"about": "In Å, with z along the outward normal. The atoms with lines are numbered, and the rest of the species and the slab's nearest atoms follow.", "cell_ang": [[11.786, 0.0, 0.0], [-5.893, 10.207, 0.0], [0.0, 0.0, 26.0]], "atoms": ["Ti1 0.00 0.00 0.00", "N2 -0.01 -1.56 1.21", "C3 -1.21 -2.15 1.75", "O4 1.39 0.05 -1.10", "C 1.19 -2.13 1.78", "H 1.26 -3.22 1.57", "H 2.08 -1.66 1.35", "H 1.24 -2.01 2.87", "H -2.09 -1.68 1.31", "H -1.27 -2.02 2.85", "H -1.27 -3.23 1.55", "C 1.19 2.40 1.38", "N -0.01 1.75 0.90", "C -1.20 2.40 1.38", "H 2.08 1.89 1.01", "H 1.24 2.42 2.48", "H 1.24 3.46 1.06", "H -2.09 1.90 1.00", "H -1.27 2.40 2.48", "H -1.24 3.46 1.07", "O -1.38 0.05 -1.10", "H 0.02 -2.57 -0.47", "H 1.55 2.62 -1.06", "H -1.47 2.64 -1.06", "La 2.06 -1.76 -2.72", "La 0.02 1.25 -3.03", "H 3.97 -0.52 -0.94", "H -3.79 -3.11 -0.40", "H -3.69 3.94 -0.37", "H 3.84 -3.13 -0.40", "O 0.02 -2.87 -1.40", "O 1.63 2.83 -2.00", "H 3.75 3.93 -0.37", "O 4.23 -0.36 -1.85", "O 0.02 -1.10 -3.66", "H -3.91 -0.50 -0.95", "O -1.57 2.84 -2.00", "O 2.25 0.66 -4.24", "O -3.81 -3.14 -1.36", "La 3.86 1.83 -2.85", "O 3.86 -3.14 -1.36"]}, "run_times": ["the ground state of a slab in VASP, in PBEsol and then r²SCAN and then HSE06, with its answer to a field (125 atoms): 3,738 s on 16 vCPUs (Intel Xeon).", "a core hole of a slab in VASP, in PBEsol and then r²SCAN and then HSE06, 4 runs (125 atoms): 1,883 to 3,954 s each on 16 vCPUs (AMD EPYC, Intel Xeon)."]}